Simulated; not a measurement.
{"step": "NH3* → NH2* + H*", "covered_by": "(MeCp)*, 3 in the cell, or 1.7 a nm²", "abbreviations": {"MeCp": "methylcyclopentadienyl, C6H7"}, "face": "Rh(211)", "about": "Part of a network of reactions for the thermal atomic layer deposition of Rh on itself. The slab was cut from the crystal at rev-vdW-DF2's lattice (a = 3.811 Å), and is 8.4 Å thick, with its lowest 50% of atoms held. It has (111) terraces three atoms wide, between (100) steps. In rev-vdW-DF2's tests of this slab with Cl, CO and an adatom, a finer k-mesh than the energies' moved an energy of adsorption by up to 0.02 eV (1.3%), a wider cell (where the site was the same) by 0.006 eV (0.4%), and more held layers by 0.03 eV (1.7%), where the percentages are of those energies' mean size. The clean slab has no moment in rev-vdW-DF2, but r²SCAN+rVV10 has a magnetic state that is 2 meV an atom lower, which isn't used.", "method": "Plane-wave PAW DFT in our DFT code. rev-vdW-DF2 made the structures and vibrations, from starts that learned potentials proposed, and r²SCAN+rVV10, optB88-vdW and RPBE are single points on those structures. optB88-vdW is close kin to rev-vdW-DF2, so their agreement shows little. RPBE has no dispersion, so it binds large fragments too weakly, to the slab and to each other. A star marks what is adsorbed. Energies are electronic, with no zero-point energy unless they say so. PET-MAD ran with D3 dispersion. The slab is Rh120, with its lowest 60 atoms held, in a cell of 1.78 nm² by 25 Å, with a dipole correction. Its k-mesh is 2×2 shifted for structures and 2×2 shifted for energies, which are extrapolated from a Gaussian smearing of 0.2 eV. Each energy had a search for lower electronic states. rev-vdW-DF2's also tested for a magnet, and the other methods have spin only where it found one. In a bond or a structure the slab's atoms are marked (s) and the layer's (l), and z is from the slab's highest atom under the layer alone. Atoms count as bonded within 1.22 times the sum of their covalent radii plus 0.1 Å, and hollows of different stacking aren't told apart. Wavenumbers are with the slab held still, so by the reduced mass the stretch of a bond to one of its atoms is too low, by up to about half where that atom is much the lighter. The layer is held still too, so the stretch of a heavy atom's bond to one of its light atoms can be several times too low. The layer's copies are spectators, and whatever the equation names is added to them. Every structure has that same count, which stay whole on the slab but are arranged anew, and its energy is taken against the layer alone, as its own search arranged it, which needn't be the lowest way. What is added can squeeze the spectators into the rest of a small cell, which can cost more than on a wide face at this coverage. Only a metal atom that is added, bare or in a complex, may bond to spectators, and not if one of its ligands is their like. Any other bond to one counts as another species, and so as another step. Whether such a layer would form, or last at a process's temperature, isn't tested here. Each reactant and product is at its lowest found, in a cell of its own with the whole layer.", "the_layer_alone_in_rev-vdW-DF2": {"copies_by_their_bonds": {"C to 1 Rh (×5)": 3}}, "search": "The learned potential PET-MAD began 18 scans and 40 guesses with the bonds half made, tried tops in 112 further arrangements of the spectators, and refined the lowest. DFT tried 3 of its lowest paths, and a lower one may exist. Moves between sites, of the spectators too, are taken to be faster than the step.", "known_errors": ["Against 15 barriers of small molecules on Ru, Rh, Ir and NiAl, derived from measurements (three are those of functionals that match molecular beams, one of them RPBE), the mean absolute error was 0.41 eV (46% of the mean size) in rev-vdW-DF2, 0.50 (55%) in r²SCAN+rVV10, 0.35 (39%) in optB88-vdW and 0.16 (18%) in RPBE. On average rev-vdW-DF2 put the 7 from the gas 0.56 eV (77%) too low, the 5 splittings on the surface 0.29 eV (31%) too low and the 3 recombinations 0.28 eV (22%) too high. In rev-vdW-DF2, 29 differences between them of over 0.2 eV (0.87 on average) were 58% off, and 86% had the right sign. So rev-vdW-DF2 missed our pass mark (0.2 eV and 25%, with differences under 50% off and 85% right in sign). RPBE met it. Trends between faces are barely tested. No measured case had a halogen, a precursor or a large ligand, or was on Mo or a silicide.", "That check is of clean faces. Among spectators only two values were checked, water's binding among O on Ru and CO's barrier to burning among O on Rh (with 0.44 of a layer, against the measured 0.5), and the mean absolute error was 0.18 eV (20% of the mean size) in rev-vdW-DF2, 0.33 (37%) in r²SCAN+rVV10, 0.18 (21%) in optB88-vdW and 0.27 (30%) in RPBE. These are too few for a pass.", "A lower arrangement may exist. A fragment that is no step's reactant has seldom had such a start.", "Of 161 random states and tops on covered faces, a search twice as long from another seed found one lower by over 0.1 eV for 29 (18%), by 1.12 eV at most, and only a higher one for 25. It found one for 1 of the 2 that had none.", "In 14 random cases with no spin in the narrower cells, VASP's r²SCAN+rVV10 gave the saddles' heights over their two ends within 0.008 eV of this program's on average (1.0% of their mean size), and 0.04 eV at worst."], "outcome": "The top is a saddle that was converged on DFT's forces, with a negative curvature along its mode. DFT relaxations from its two sides gave the structures before and after it. Those could stop at 0.05 eV/Å, so either may be a shelf and no true minimum.", "top_above_the_reactants_eV": {"covered": {"rev-vdW-DF2": 0.95, "r²SCAN+rVV10": 0.92, "optB88-vdW": 0.99, "RPBE": 1.36, "range": "0.44 eV, 42% of their mean size (0.07 eV without RPBE)"}, "clean": {"rev-vdW-DF2": 0.86, "r²SCAN+rVV10": 0.86, "optB88-vdW": 0.91, "RPBE": 0.97}}, "top_above_the_free_molecule_eV": {"covered": {"rev-vdW-DF2": -0.03, "r²SCAN+rVV10": -0.17, "optB88-vdW": 0.01, "RPBE": 0.82, "range": "0.99 eV, 384% of their mean size (0.18 eV without RPBE)", "signs": "differ, but only by RPBE's"}, "clean": {"rev-vdW-DF2": -0.34, "r²SCAN+rVV10": -0.47, "optB88-vdW": -0.29, "RPBE": 0.26}}, "top_above_the_products_eV": {"covered": {"rev-vdW-DF2": 1.51, "r²SCAN+rVV10": 1.56, "optB88-vdW": 1.52, "RPBE": 1.81, "range": "0.30 eV, 19% of their mean size (0.05 eV without RPBE)"}, "clean": {"rev-vdW-DF2": 1.21, "r²SCAN+rVV10": 1.29, "optB88-vdW": 1.23, "RPBE": 1.21}}, "reaction_energy_eV": {"covered": {"rev-vdW-DF2": -0.56, "r²SCAN+rVV10": -0.64, "optB88-vdW": -0.53, "RPBE": -0.45, "range": "0.19 eV, 35% of their mean size (0.11 eV without RPBE)", "signs": "agree"}, "clean": {"rev-vdW-DF2": -0.35, "r²SCAN+rVV10": -0.43, "optB88-vdW": -0.32, "RPBE": -0.24}}, "rise_of_the_top_from_the_clean_face_eV": {"rev-vdW-DF2": 0.32, "r²SCAN+rVV10": 0.3, "optB88-vdW": 0.3, "RPBE": 0.56, "range": "0.26 eV, 70% of their mean size (0.02 eV without RPBE)", "signs": "agree"}, "rates": {"about": "By transition-state theory, at kT/h over the highest in free energy of the top and the two sides, with no tunnelling, diffusion or count of equivalent paths. Where two fragments meet, a constant is per site, and is to be multiplied by both coverages. The adsorbate's atoms vibrate harmonically on a rigid slab, with imaginary modes and those under 50 cm⁻¹ raised to that, which understates the entropy of what is loosely bound. They leave out the layer's own vibrations and the entropy of its arrangements.", "°C": [200, 300, 400], "forward": {"rev-vdW-DF2_zero_point_change_to_the_top_eV": -0.16, "rev-vdW-DF2_prefactor_over_the_top_at_300_°C_per_s": "6.7e+11", "log10_rate_constant_per_s": {"rev-vdW-DF2": [3.5, 4.9, 6.0], "r²SCAN+rVV10": [3.7, 5.2, 6.2], "optB88-vdW": [3.0, 4.5, 5.6], "RPBE": [-1.0, 1.3, 2.9], "range": [4.7, 3.9, 3.3], "range_without_RPBE": [0.7, 0.7, 0.6]}}, "backward": {"rev-vdW-DF2_zero_point_change_to_the_top_eV": -0.02, "rev-vdW-DF2_prefactor_over_the_top_at_300_°C_per_s": "1.1e+13", "log10_rate_constant_per_s": {"rev-vdW-DF2": [-2.9, -0.1, 1.9], "r²SCAN+rVV10": [-3.5, -0.5, 1.5], "optB88-vdW": [-3.1, -0.2, 1.8], "RPBE": [-6.1, -2.7, -0.4], "range": [3.2, 2.6, 2.3], "range_without_RPBE": [0.6, 0.4, 0.4]}}, "from_the_gas": {"about": "Of an ideal gas that is trapped at every collision, and then either leaves or takes this step, on 15 sites a nm². It assumes a free way to where the path begins, which may be a ready hole in the layer, so the real chance may be orders of magnitude lower.", "collisions_per_site_and_s_at_10_Pa": [20000.0, 18000.0, 16000.0], "log10_chance_per_collision_if_the_way_in_is_free": {"rev-vdW-DF2": [-2.0, -2.1, -2.2], "r²SCAN+rVV10": [-0.6, -0.9, -1.1], "optB88-vdW": [-2.4, -2.4, -2.4], "RPBE": [-11.0, -9.5, -8.5], "range": [10.4, 8.6, 7.4], "range_without_RPBE": [1.8, 1.5, 1.3]}}}, "in_rev-vdW-DF2": {"apart": {"NH3*": "N to 1 Rh", "H*": "H to 2 Rh", "NH2*": "N to 2 Rh"}, "along_the_path": {"before": {"eV_against_the_top_on_the_structures_mesh": -0.83, "parting_N1–H4_Å": 1.02, "bonded": "N to 1 Rh"}, "top": {"eV_against_the_top_on_the_structures_mesh": 0.0, "parting_N1–H4_Å": 1.42, "bonded": "N to 2 Rh; H to 1 Rh"}, "after": {"eV_against_the_top_on_the_structures_mesh": -1.19, "parting_N1–H4_Å": 2.93, "bonded": "N to 2 Rh; H to 2 Rh"}}, "at_the_top": {"bonds_to_the_slab_Å": {"N1–Rh(s)": [2.12, 2.2], "H4–Rh(s)": [1.65]}, "own_bonds_Å": {"N1–H2": 1.02, "N1–H3": 1.03}, "bader_charge_e": -0.07, "bader_charges_e": {"N1": -0.95, "H2": 0.38, "H3": 0.37, "H4": 0.12}, "work_function_eV": {"the_layer_alone": 4.05, "with_it": 3.83}, "wavenumbers_cm-1": "1087i 85 258 301 423 575 888 988 1472 1748 3341 3432", "to_the_nearest_spectators_Å": ["H3–H(l) 2.28", "H4–H(l) 2.95", "H3–H(l) 3.27"], "structure_Å": "N1 0.00 0.00 1.58; H2 -0.68 -0.05 2.35; H3 0.88 0.38 1.94; H4 0.45 -1.34 1.54; Rh(s) -0.65 1.19 -0.04; Rh(s) -0.08 -1.51 -0.01; H(l) 3.16 0.41 1.88; H(l) -1.21 -3.72 2.13; H(l) 2.18 3.36 1.52"}}, "notes": ["Some of the clean face's values are from a cell of another width."], "doubts": ["The barrier to getting through the layer from the gas has no estimate here, and may be what limits this step."], "run_times": ["a search for a fragment's layers with the learned potential PET-MAD (250 atoms): 10,582 s on 16 vCPUs (AMD EPYC).", "anneals by molecular dynamics, and relaxations with a learned potential, and not DFT (159 atoms): 96 s on one shared H100.", "relaxations with a learned potential, and not DFT (159 atoms): 2 s on one shared H100.", "rev-vdW-DF2 relaxation of a slab in our DFT code, 4 runs (159 atoms): 344 to 1,196 s each on 16 vCPUs (AMD EPYC).", "rev-vdW-DF2 single point on a slab in our DFT code, with a search for lower electronic states, 4 runs (159 to 163 atoms): 113 to 1,054 s each on 16 vCPUs (AMD EPYC, Intel Xeon).", "a search for a fragment's poses with the learned potential PET-MAD (124 atoms): 209 s on 16 vCPUs (Intel Xeon).", "a search for a step's saddles with the learned potential PET-MAD, 2 runs (124 to 163 atoms): 1,199 to 2,377 s each on 16 vCPUs (AMD EPYC, Intel Xeon).", "a search for a fragment's poses among spectators with the learned potential PET-MAD (163 atoms): 729 s on 16 vCPUs (Intel Xeon).", "rev-vdW-DF2 search for a saddle and its ends in our DFT code, with the learned potential PET-MAD choosing the steps (163 atoms): 4,018 s on 16 vCPUs (Intel Xeon).", "r²SCAN+rVV10 single point on a slab in our DFT code, with a search for lower electronic states, 2 runs (159 to 163 atoms): 485 to 660 s each on 16 vCPUs (Intel Xeon).", "optB88-vdW single point on a slab in our DFT code, with a search for lower electronic states, 2 runs (159 to 163 atoms): 123 to 318 s each on 16 vCPUs (AMD EPYC, Intel Xeon).", "RPBE single point on a slab in our DFT code, with a search for lower electronic states, 2 runs (159 to 163 atoms): 156 to 215 s each on 16 vCPUs (Intel Xeon).", "rev-vdW-DF2 force constants of an adsorbate by finite differences in our DFT code (163 atoms): 3,203 s on 16 vCPUs (Intel Xeon)."]}